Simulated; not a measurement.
{"formula": "FeScF6", "space_group": "R-3", "property": "magnetocrystalline anisotropy and orbital moments", "method": {"name": "r²SCAN with spin–orbit coupling, in the projected form, by second variation", "program": "dft", "known_error": "On insulators with first-row d³ or high-spin d⁵ ions in our tests, it missed the measured anisotropy by up to 0.35 meV per magnetic atom. On eight of those in the DFT code, second variation missed by up to 0.13 meV, which was half of that crystal's measured value, and gave the wrong sign for one with a tiny anisotropy. r²SCAN has no unique form for spins that can tilt. On 60 random magnets with small cells, in the DFT code but with older PAW data and coarser k-meshes, the spin–orbit part in its multicollinear form, which we trust less, differed from the projected form's by a median of 21%, and had the other sign for 6. In the projected form, second variation came within 10% of self-consistent runs for 56 of the 58 of those that had both."}, "notes": ["The anisotropy is for 0 K, and includes the dipolar energy. We haven't tested the orbital moments against measurements.", "The remaining notes are on the crystal's structure and ground state.", "In our tests on five chlorides and bromides, the gap in r²SCAN with a U was up to 1.5 eV too narrow. We have tested no fluoride, whose gap may be several eV too narrow.", "r²SCAN+U can choose the wrong magnetic order, or give one to a crystal that really has none."], "caution": "Some of these results are doubtful; see the notes after them.", "structure": {"cell": {"a": 5.321, "c": 13.725}, "sites": [["Fe", "3a", 0, 0, 0], ["Sc", "3b", 0, 0, 0.5], ["F", "18f", 0.0712, 0.3258, 0.0816]], "relaxed_in": "r²SCAN+U (U = 2.5 eV on Fe)", "starting_structure": "a calculated one from the Open Quantum Materials Database"}, "values": {"anisotropy_constant_MJ_per_m3": -0.11, "anisotropy_energy_meV_per_magnetic_atom": -0.075, "easy_plane_at_right_angles_to": "c", "direction_is_clear_of_the_known_error": false, "orbital_moments_μB": {"spins along c": {"Fe": 0.01}, "spins along a": {"Fe": 0.011}}}, "ground_state": {"method": "r²SCAN+U", "program": "dft", "energy_above_hull_meV_per_atom": 8, "magnetic_order": "antiferromagnetic"}, "notes_on_the_results": {"notes": ["In the calculated order, spins are parallel out to 5.32 Å, and opposed in all of the Fe–Fe pairs at 5.51 Å and in all at 7.66 Å. The real crystal's pattern can be another.", "Spin–orbit coupling is added to the collinear state by second variation. In r²SCAN the spin moments within atomic spheres are Fe ±4.06, F ±0.09 μB. This calculation leaves out the U, so its moments and gap differ from the ground state's. Without spin–orbit coupling, and on a rough k-mesh, the gap is about 3.1 eV.", "The spins come out lying in the plane at right angles to c. Along c they cost 0.075 meV per magnetic atom more, so K = −0.107 MJ/m³. In our tests on insulators semilocal functionals have missed by as much as this K, so which direction is easiest is in some doubt.", "In meV per magnetic atom, the energy along a less that along c is made of −0.008 from spin–orbit coupling in second variation and −0.068 from the dipolar fields between the atoms (without a sample's shape). Half the change in each element's spin–orbit energy is Fe −0.004, Sc −0.001, F −0.002. That splits what two elements cause together equally between them, and would add up to the first part if second order were exact.", "Orbital moments are means over a site's atoms, projected on orthogonalised (Löwdin) atomic orbitals, in second variation, and positive where parallel to the atom's spin.", "The dipolar part is summed over the spin density of the run without spin–orbit coupling. It leaves out each atom's field on itself, taking an atom to be all the points that lie nearest to it.", "In its projected form, r²SCAN sees the spin density only along the direction that is being tested, so a tilt of the spins away from that direction has no exchange field.", "The finest k-mesh has 392 points, with a smearing of 0.05 eV. The directions are compared by their free energies at that smearing. The PAW data and the cutoff, of 627 eV, are the defaults of the DFT code."]}, "run_times": {"this_property": ["r²SCAN single point (16 atoms, 49 k-points, spin-polarised): 11 s on 4 vCPUs (Intel Xeon).", "NumPy and SciPy, dipolar sum over the spin density: 12 s on 4 vCPUs (Intel Xeon).", "r²SCAN single point with force-theorem magnetic anisotropy, continued from the converged state, 2 runs (16 atoms, 49 k-points, spin-polarised): 34 s and 96 s (392-point k-mesh for the non-self-consistent bands) on 4 vCPUs (Intel Xeon).", "Together these used 10 vCPU-minutes."]}}